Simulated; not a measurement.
{"material": "amorphous Co₄₂Fe₃₉B₁₀P₉", "nominal_atomic_percent": {"B": 10.0, "Co": 42.0, "Fe": 39.0, "P": 9.0}, "how_its_cells_were_made": "The learned potential PET-OMat-S 1.0 cooled 4 melts of about 100 atoms (starting temperature 2600 to 2900 K) at 71 to 79 K/ps, with its pressure corrected to DFT's, to 45% of their starting temperature, and then to 300 K in a few ps. VASP, in r²SCAN at one k-point, with collinear spin from a ferromagnetic start, then relaxed each glass's atoms and volume at 0 K. So fast a quench leaves more disorder than a real glass has, and the composition may really crystallise or unmix.", "cell": "Number 2 of 4. One cell's values scatter about the glass's.", "atoms_in_the_cell": {"B": 10, "Co": 43, "Fe": 40, "P": 9}, "structure": {"method": "A learned potential's quench, relaxed in r²SCAN by VASP.", "cubic_cell_side_angstrom": 10.341, "positions_angstrom": {"B": [[3.86, 0.46, 9.68], [8.78, 10.24, 7.81], [10.19, 7.49, 2.4], [2.96, 3.85, 0.48], [5.9, 4.08, 3.0], [8.02, 5.65, 3.71], [0.3, 1.5, 5.1], [9.08, 8.87, 8.94], [6.59, 8.52, 6.03], [3.78, 9.44, 2.16]], "Co": [[1.78, 6.85, 8.77], [6.82, 1.74, 4.14], [9.21, 5.05, 5.26], [6.83, 4.22, 4.78], [10.04, 4.46, 7.59], [7.51, 7.57, 9.24], [0.86, 8.73, 9.95], [4.43, 4.81, 9.81], [5.72, 1.27, 9.08], [7.54, 10.12, 9.7], [3.59, 8.46, 0.38], [9.58, 1.7, 1.51], [5.67, 8.78, 2.67], [9.84, 2.77, 9.38], [3.33, 2.93, 6.48], [1.76, 0.9, 8.98], [0.35, 9.3, 7.71], [6.19, 6.1, 2.87], [0.37, 6.94, 6.59], [1.45, 4.53, 9.55], [9.07, 1.18, 3.82], [2.72, 6.93, 5.18], [3.45, 9.35, 4.18], [1.35, 2.4, 0.57], [8.14, 6.08, 0.87], [1.5, 4.48, 1.76], [4.16, 6.85, 8.77], [9.72, 5.52, 2.79], [4.54, 2.46, 0.62], [5.48, 6.71, 0.58], [2.88, 2.61, 2.31], [9.08, 8.45, 0.69], [5.72, 10.13, 5.11], [8.47, 8.35, 6.88], [6.07, 3.47, 8.96], [5.33, 0.05, 0.81], [2.91, 0.49, 1.05], [2.32, 2.02, 4.45], [10.17, 1.44, 7.19], [10.06, 9.8, 5.4], [7.42, 4.28, 7.01], [1.6, 6.41, 2.97], [0.38, 6.47, 0.73]], "Fe": [[3.8, 7.22, 2.77], [4.77, 5.34, 4.67], [9.68, 4.16, 0.84], [4.28, 8.73, 6.69], [6.58, 9.94, 7.51], [9.5, 7.39, 4.48], [3.47, 2.74, 8.86], [7.95, 2.01, 8.07], [1.72, 8.56, 1.81], [2.77, 9.14, 8.54], [5.26, 8.97, 9.16], [2.31, 5.09, 7.13], [4.65, 2.99, 4.22], [5.26, 7.72, 4.7], [8.09, 4.71, 9.25], [4.13, 0.68, 7.58], [1.22, 8.54, 4.11], [4.53, 0.87, 3.02], [2.63, 4.42, 4.07], [8.11, 3.58, 2.8], [8.02, 0.6, 5.97], [7.53, 0.19, 2.06], [9.67, 9.48, 2.78], [7.93, 7.66, 2.69], [7.64, 2.18, 0.25], [0.94, 3.38, 5.78], [9.78, 6.82, 9.0], [2.77, 6.25, 0.59], [4.1, 4.72, 2.12], [1.92, 0.5, 6.3], [6.21, 6.99, 7.44], [6.02, 2.21, 6.49], [7.26, 6.64, 5.29], [6.41, 4.38, 0.92], [5.04, 4.44, 7.07], [0.27, 3.08, 3.36], [1.17, 0.58, 3.21], [9.72, 0.47, 9.6], [8.75, 2.8, 5.56], [7.76, 9.25, 4.39]], "P": [[8.55, 6.15, 7.18], [6.18, 2.18, 2.07], [1.36, 2.91, 7.97], [0.79, 0.17, 0.94], [6.78, 8.55, 0.77], [4.17, 6.44, 6.62], [1.94, 8.58, 6.36], [4.01, 1.04, 5.35], [0.92, 5.57, 4.92]]}}, "density": {"method": "The volume that VASP's r²SCAN gave after the learned potential's quench.", "known_error": "Against 31 measured amorphous metals it was 3% high on average, and its root-mean-square error in a change was 9%.", "g_per_cm3": 7.74}}